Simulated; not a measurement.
{"formula": "CuZnAl", "space_group": "Pnma", "property": "optical response and colour of a metal", "method": {"name": "r²SCAN", "program": "dft", "known_error": "In our tests on 21 metals, its reflectance near 633 nm missed the measured one by 4 percentage points in the median, but by 19 to 28 in copper, TiN and AuAl₂, and in an earlier test by 38 in VN."}, "notes": ["The spectrum is that of independent particles, without local fields or spin–orbit coupling. The free electrons' damping isn't calculated, but taken as 0.1 eV. The transitions between bands are smeared by 0.1 eV, and their lifetimes, which would smooth peaks and dips, are left out.", "A reflectance is a flat surface's at normal incidence, and the colour is that of its mirror reflection in daylight. They and ε are means over polarisations. The film is free-standing and has that mean ε, and the sunlight is AM1.5G. The sphere is far smaller than the wavelength, and a value for a range is a mean over photon energy. The dip is the lowest clear local minimum from 390 to 750 nm, and its place is only rough.", "r²SCAN puts the filled d bands of Cu too high, so any transitions from them begin too low, in a true metal by some tenths of an eV.", "The lowest plasmon is taken as the first energy at which ε₁ rises through zero with an ε₂ under 2, or under 5 if that zero is sharp. The strongest peak of energy loss can lie far higher. Over 8 eV ε₁ often grazes zero, so the plasmon can be many eV wide, and another zero could have counted. Its energy hasn't been tested against measurement."], "values": {"unscreened_plasma_energy_of_free_electrons_eV": 7.43, "least_unscreened_plasma_energy_over_polarisations_eV": 6.58, "polarisation_of_plasmon_and_onset": "along b", "lowest_plasmon_eV": 14.13, "interband_onset_eV": null, "reflectance_percent": {"450 nm": 59, "550 nm": 61, "633 nm": 70, "650 nm": 71}, "permittivity_at_633_nm": {"ε1": -13, "ε2": 17}, "dip_in_reflectance": {"wavelength_nm": 490, "reflectance_percent": 55}, "interband_ε2": {"0.5 eV": 64, "0.75 eV": 34, "1 eV": 23, "1.25 eV": 19, "1.5 eV": 18, "2 eV": 15, "3 eV": 17, "5 eV": 5.0}, "plasmonic_quality_−ε1/ε2_at_633_nm": 0.78, "colour_CIELAB": {"L*": 83, "a*": 6, "b*": 3, "C*": 7}, "sunlight_absorbed_by_an_opaque_piece_percent": 27, "daylight_through_a_10_nm_film_percent": 27, "width_of_hyperbolic_range_eV": 0.0, "absorption_of_a_small_sphere_in_water_um2_per_um3": {"400 to 700 nm": 14, "700 to 1350 nm": 3.5}, "mean_interband_ε2_from_800_to_2500_nm": 28}, "structure": {"cell": {"a": 7.924, "b": 3.753, "c": 6.026}, "sites": [["Cu", "4c", 0.109, 0.25, 0.0028], ["Zn", "4c", 0.375, 0.25, 0.2169], ["Al", "4c", 0.3743, 0.25, 0.7832]], "relaxed_in": "r²SCAN", "starting_structure": "a calculated one from the Alexandria database"}, "ground_state": {"method": "r²SCAN", "program": "dft", "energy_above_hull_meV_per_atom": 87, "magnetic_order": "none"}, "notes_on_the_results": {"notes": ["The free electrons' plasma energy is 7.43 eV (6.6 along a, 8.4 along b and 7.1 along c). The plasmon is given for light polarised along b, where the crystal conducts best. With the transitions between bands, the lowest plasmon lies at 14.13 eV, where that polarisation's ε₁ rises through zero and ε₂, with the free electrons' part, is 0.73.", "Up to 8 eV, the mean ε₂ of the transitions between bands has a local peak of 20 at 2.8 eV. For light polarised along b, the ε₂ of the transitions between bands is already over 1 at 0.3 eV, the lowest energy that is looked at, so no onset is given. A clear window, in which it stays under 1 just above the plasmon, is looked for only where the plasmon lies under 5 eV.", "At 633 nm, by axis, ε is −13 + 22i along a, −16 + 12i along b and −10 + 16i along c. Depending on the polarisation, it reflects 68% along a, 77% along b and 65% along c, a contrast of 11 points by the unrounded values.", "The absorption of a small sphere of it in water has no strong, clear peak between 0.5 and 5 eV, but rises to 89 μm² per μm³ by 5 eV. The sphere's plasmon needs ε₁ near −3.5 and a small ε₂.", "From 2.53 eV to 2.71 eV, ε₁ is negative for one polarisation and positive for another. But to count as hyperbolic it has to be larger in size than ε₂ in both, and no such range is 0.05 eV wide. Within that stretch it comes nearest at 2.60 eV, where ε is 0.87 + 19i along a, −6.4 + 12i along b and −2.0 + 21i along c."]}, "run_times": {"this_property": ["r²SCAN single point with independent-particle optics (12 atoms, 320 k-points, 160-point k-mesh for the optics, 127 bands, k·p interpolation between the k-points): 3.4 min on 4 vCPUs (Intel Xeon)."]}}